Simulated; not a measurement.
{"formula": "Fr2LuAgBr6", "space_group": "Fm-3m", "property": "relaxed structure and formation energy", "method": {"name": "r²SCAN+rVV10", "program": "dft", "known_error": "On compounds with a large volume per atom in our tests, it missed measured formation enthalpies by 0.06 eV per atom and volumes by 1.7% on average."}, "notes": ["A learned potential took the relaxation's first steps, and DFT finished it. No distortion of lower symmetry was looked for, except any that an order of spins or orbitals brings, so the crystal may be unstable against one.", "The values with spin–orbit coupling rest on a further run, with no atom moved. All the others leave it out.", "The hull is built from a list of measured and predicted phases of these elements, in the same method. Most of those were relaxed by a learned potential and then loosely by DFT, which in a few left the potential's cell as it was.", "Our list of phases has no other structure of this formula, so none was compared.", "Nearly all the compounds of Fr from which the hull is built are copies of like elements' compounds, so a missing competing phase is likelier than usual.", "Francium has no stable isotope, so this crystal is radioactive.", "r²SCAN+rVV10 puts Cu's and Ag's filled d levels too high, so such a compound's gap is typically 1 to 2 eV too narrow, and can close.", "With spin–orbit coupling a gap in r²SCAN+rVV10 is usually too narrow, so it needn't be nearer the real one than the gap without."], "structure": {"cell": {"a": 11.106}, "sites": [["Fr", "8c", 0.25, 0.25, 0.25], ["Ag", "4a", 0, 0, 0], ["Lu", "4b", 0.5, 0.5, 0.5], ["Br", "24e", 0.2546, 0, 0]], "relaxed_in": "r²SCAN+rVV10", "before_relaxation": {"source": "a guess, made by putting other elements into another crystal's structure, with its cell estimated from like compounds, by learned potentials and a fit to DFT's volumes", "space_group": "Fm-3m", "cell": {"a": 11.289}, "sites": [["Fr", "8c", 0.25, 0.25, 0.25], ["Ag", "4a", 0, 0, 0], ["Lu", "4b", 0.5, 0.5, 0.5], ["Br", "24e", 0.2549, 0, 0]]}}, "values": {"formation_energy_eV_per_atom": -1.78, "energy_above_hull_meV_per_atom": 0, "band_gap_eV": 3.57, "gap_is_direct": false, "least_direct_gap_eV": 4.09, "density_g_per_cm3": 5.86, "volume_Å3_per_atom": 34.25, "magnetic_order": "none", "formation_energy_with_spin_orbit_eV_per_atom": -1.775, "band_gap_with_spin_orbit_eV": 3.47, "least_direct_gap_with_spin_orbit_eV": 4.0, "dimensions_of_bonding": 3, "is_polar": false, "nearest_neighbours_Å": {"Lu–Br": 2.73, "Ag–Br": 2.83, "Fr–Br": 3.93}, "neighbours": {"Fr": "12 Br at 3.93 Å [FrBr₁₂ cuboctahedron]", "Ag": "6 Br at 2.83 Å [AgBr₆ octahedron]", "Lu": "6 Br at 2.73 Å [LuBr₆ octahedron]", "Br": "1 Lu at 2.73 Å, 1 Ag at 2.83 Å and 4 Fr at 3.93 Å"}, "lowest_mixture_of_other_formulas": [{"formula": "Fr3Lu2Br9", "space_group": "R-3c", "share_of_atoms": 0.7, "formation_energy_eV_per_atom": -2.116, "structure_is_by_analogy": true}, {"formula": "FrAgBr2", "space_group": "Cmcm", "share_of_atoms": 0.2, "formation_energy_eV_per_atom": -1.225, "structure_is_by_analogy": true}, {"formula": "AgBr", "space_group": "Fm-3m", "share_of_atoms": 0.1, "formation_energy_eV_per_atom": -0.436, "structure_is_from": "the Materials Project"}], "energy_above_that_mixture_meV_per_atom": -10}, "notes_on_the_results": {"notes": ["Through its 6 Br, Ag shares corners with 6 Lu. Through its 6 Br, Lu shares corners with 6 Ag. That count leaves out Fr.", "The formation energy is relative to bcc Fr (a calculated form, as the solid has never been made), fcc Ag, hcp Lu (ferromagnetic in r²SCAN+rVV10, unlike the real metal; the moments lower that metal by about 25 meV per Lu atom) and solid Br₂.", "The relaxed crystal is itself among the listed phases, one built by analogy with a form of Cs₂AgCeBr₆.", "No moments survive from a start with parallel spins.", "The band gap is indirect, from L to Γ. The least direct gap lies at a point near k = (0.11, 0, 0). Here k is in the reciprocal axes of the conventional cell."]}, "run_times": {"relaxation_and_ground_state": ["The learned potential PET-MAD, first guess at the structure, which DFT may not use (10 atoms): 10 s on 4 vCPUs (AMD EPYC).", "r²SCAN+rVV10 single point, 3 runs (10 atoms): from 14 s (16 k-points) to 33 s (3×3×3 k-mesh, spin-polarised) on 4 vCPUs (AMD EPYC), summing to 69 s.", "r²SCAN+rVV10 relaxation (10 atoms, 3×3×3 k-mesh, 5 steps): 55 s on 4 vCPUs (AMD EPYC).", "r²SCAN+rVV10 single point with band energies, 3 runs (10 atoms, 3×3×3 k-mesh): from 13 s (bands at 5 k-points) to 24 s (bands at 21 k-points) on 4 vCPUs (AMD EPYC), summing to 54 s.", "r²SCAN+rVV10+SOC single point with band energies, 2 runs (10 atoms, 16 k-points): 35 s (bands at 8 k-points) and 98 s (with a search for the band edges over many further k-points) on 16 vCPUs (AMD EPYC).", "Together these used 48 vCPU-minutes."]}}